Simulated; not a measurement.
{"formula": "CrAs", "space_group": "Pnma", "property": "the elastic constants, and the bulk, shear and Young's moduli", "method": {"name": "small strains, starting from the crystal as relaxed in PBE+D3", "program": "our DFT code", "run_in": "PBE+D3", "as_run": ["Our DFT code strained the relaxed crystal, in PBE+D3."], "in_general": "The cell is strained slightly along each independent direction, its atoms are relaxed, and the elastic constants are read from the stresses, in the ground state's own method and magnetic order. The moduli are Hill's means for a dense polycrystal at 0 K. They say how a perfect crystal gives at first, and nothing of when it yields or breaks. Our DFT code, VASP or ABINIT gives the forces and stresses, and our own scripts fit the constants to them. Outside our DFT code they also relax the atoms, and they correct VASP's stress for its cutoff."}, "notes": ["Our DFT code strained the relaxed crystal, in PBE+D3."], "values": {"bulk_modulus_in_GPa": 103, "shear_modulus_in_GPa": 79, "Young's_modulus_in_GPa": 189}, "structure": {"cell": {"a": 5.468, "b": 3.56, "c": 6.028}, "sites": [["Cr", "4c", 0.0119, 0.25, 0.195], ["As", "4c", 0.1922, 0.25, 0.5822]], "relaxed_in": "PBE+D3", "starting_structure": "a measured one from the Crystallography Open Database"}, "notes_on_the_results": {"notes": ["Elastic constants in GPa (atoms relaxed under strains of about 2%, x along a and y in the plane of a and b): C₁₁ = 203, C₁₂ = 77.5, C₁₃ = 67.5, C₂₂ = 156, C₂₃ = 56.8, C₃₃ = 176, C₄₄ = 58.1, C₅₅ = 128, C₆₆ = 134.", "A polycrystal, by Hill's mean: bulk modulus 103 GPa, shear modulus 79.2 GPa, Young's modulus 189 GPa, Poisson's ratio 0.19."]}, "run_times": {"this_calculation": ["Our DFT code, PBE+D3 relaxation in a fixed cell for the elastic constants, 7 runs (8 atoms, 2,717 k-points, spin-polarised): from 94 s (3 steps) to 12 min (4 steps) on 16 vCPUs, summing to 37 min."]}}